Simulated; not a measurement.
{"formula": "Pd7SnSb2", "space_group": "I4/mmm", "property": "Mössbauer parameters", "of": {"nucleus": "121Sb"}, "method": {"name": "r²SCAN", "program": "dft", "known_error": "In our tests its isomer shifts missed 16 measured ones by 0.5 mm/s on average, and its quadrupole couplings missed 83 measured ones of various elements, three of them Sb's, by 10% in the median."}, "notes": ["The parameters are for atoms at rest. Velocities are for the γ ray of 37.13 keV. The coupling is eQVzz, for the ground level's tabulated quadrupole moment Q of −543 mb (Stone, IAEA, INDC(NDS)-0833, 2021).", "The isomer shift is against InSb, from the density at the nucleus by a straight line that is fitted to the measured shifts of 16 sites. In our tests that line put InSb itself at +0.47 mm/s, and not at zero. How well it ranks similar crystals hasn't been tested.", "Spin–orbit coupling is left out, which can move the gradients at and beside Sn and Sb. In our tests it moved some heavy elements' by next to nothing, and Bi's in Bi₂Se₃ by over half."], "structure": {"cell": {"a": 4.025, "c": 22.144}, "sites": [["Pd", "2a", 0, 0, 0], ["Pd", "4d", 0, 0.5, 0.25], ["Pd", "8g", 0, 0.5, 0.0899], ["Sn", "2b", 0, 0, 0.5], ["Sb", "4e", 0, 0, 0.1687]], "relaxed_in": "r²SCAN", "starting_structure": "a calculated one from the Alexandria database"}, "values": {"sites": {"Sb": {"isomer_shift_mm_per_s": 1.48, "quadrupole_coupling_mm_per_s": 3.79, "Vzz_1e21_V_per_m2": -8.64, "asymmetry": 0, "Vzz_axis": "along c"}}}, "ground_state": {"method": "r²SCAN", "program": "dft", "energy_above_hull_meV_per_atom": 30, "magnetic_order": "none"}, "notes_on_the_results": {"notes": ["By Löwdin's projections, Sb's valence shell holds 1.57 s and 3.37 p electrons, of which the p orbital along the axis of Vzz holds 1.19 electrons, and the two across it 1.09 each on average. These counts move charge from anions to cations, so they compare only between sites with like neighbours, and to about 0.03 electron. In our tests an imbalance of under 0.2 electron followed the gradient poorly. In a few test crystals an s electron was worth about −19 mm/s of shift, and a p electron +1."]}, "run_times": {"this_property": ["r²SCAN single point with electric field gradients (10 atoms, 2,304 k-points): 18 s on 16 vCPUs (AMD EPYC).", "r²SCAN single point with electric field gradients (10 atoms, 1,024 k-points): 37 s on 4 vCPUs (AMD EPYC).", "r²SCAN single point (10 atoms, 576 k-points): 36 s on 4 vCPUs (AMD EPYC).", "Together these used 9.7 vCPU-minutes."]}}